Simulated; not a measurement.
{"formula": "BaCu3Ge2", "space_group": "C2/m", "property": "electric field gradients and quadrupole couplings", "method": {"name": "r²SCAN", "program": "dft", "known_error": "In our tests on 74 crystals, 83 quadrupole couplings of various elements lay typically 10% from the measured ones, and within 25% four times in five, though small ones can be far off."}, "notes": ["The gradients are for atoms at rest. Vzz is the tensor's principal value of largest size. A coupling is the size of eQVzz/h, for the isotope's tabulated quadrupole moment Q (Stone, IAEA, INDC(NDS)-0833, 2021). A site's number counts its element's sites in the structure's order."], "caution": "Some of these results are doubtful; see the notes after them.", "values": {"sites": {"Ba": {"Vzz_1e21_V_per_m2": -6.38, "asymmetry": 0.38, "isotope": "137Ba", "quadrupole_coupling_size_MHz": 36.4, "highest_NQR_line_MHz": 18.6}, "Cu1": {"Vzz_1e21_V_per_m2": 0.75, "asymmetry": 0.41, "Vzz_axis": "towards a neighbouring Ge", "isotope": "63Cu", "quadrupole_coupling_size_MHz": 3.97, "highest_NQR_line_MHz": 2.04}, "Cu2": {"Vzz_1e21_V_per_m2": -1.48, "asymmetry": 0.86, "Vzz_axis": "along a", "isotope": "63Cu", "quadrupole_coupling_size_MHz": 7.88, "highest_NQR_line_MHz": 4.4}, "Cu3": {"Vzz_1e21_V_per_m2": -2.36, "asymmetry": 0.43, "Vzz_axis": "at 13° to its shortest bond (to Ge)", "isotope": "63Cu", "quadrupole_coupling_size_MHz": 12.5, "highest_NQR_line_MHz": 6.45}, "Ge1": {"Vzz_1e21_V_per_m2": 0.99, "asymmetry": 0.13, "isotope": "73Ge", "quadrupole_coupling_size_MHz": 4.71, "highest_NQR_line_MHz": 0.784}, "Ge2": {"Vzz_1e21_V_per_m2": 14.8, "asymmetry": 0.16, "isotope": "73Ge", "quadrupole_coupling_size_MHz": 70.0, "highest_NQR_line_MHz": 11.6}}}, "structure": {"cell": {"a": 16.015, "b": 4.147, "c": 7.471, "beta": 112.96}, "sites": [["Ba", "4i", 0.1521, 0, 0.0718], ["Cu", "4i", 0.0257, 0, 0.3679], ["Cu", "4i", 0.3085, 0, 0.5404], ["Cu", "4i", 0.4171, 0, 0.3746], ["Ge", "4i", 0.1778, 0, 0.636], ["Ge", "4i", 0.4728, 0, 0.7867]], "relaxed_in": "r²SCAN", "starting_structure": "a calculated one from the Alexandria database"}, "ground_state": {"method": "r²SCAN", "program": "dft", "energy_above_hull_meV_per_atom": 54, "magnetic_order": "none"}, "notes_on_the_results": {"notes": ["By Löwdin's projections, Cu1's d orbitals hold 9.72 electrons, and dxy + dx²−y² − (dxz + dyz)/2 − dz² is −0.02, with z along the axis of Vzz; Cu2's d orbitals hold 9.71 electrons, and dxy + dx²−y² − (dxz + dyz)/2 − dz² is +0.03, with z along the axis of Vzz; Cu3's d orbitals hold 9.73 electrons, and dxy + dx²−y² − (dxz + dyz)/2 − dz² is +0.03, with z along the axis of Vzz. These counts move charge from anions to cations, so they compare only between sites with like neighbours, and to about 0.03 electron. A positive imbalance makes Vzz more positive, but uneven p orbitals, which aren't counted, often outweigh it.", "At Ba, Ge1 and Ge2, a coarser mesh of k-points may change the gradient by up to a quarter, or by 0.04 × 10²¹ V/m² where it is small.", "Where the asymmetry is near 1, Vzz's sign and axis say little."]}, "run_times": {"this_property": ["r²SCAN single point with electric field gradients, 2 runs (12 atoms): 19 s (432 k-points) and 36 s (972 k-points) on 16 vCPUs (AMD EPYC).", "r²SCAN single point (12 atoms, 432 k-points): 32 s on 16 vCPUs (AMD EPYC).", "Together these used 23 vCPU-minutes."]}}